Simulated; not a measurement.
{"formula": "RbNaBeCl4", "space_group": "P2_1/m", "property": "orbital make-up of the electronic states", "method": {"name": "r²SCAN+rVV10, with Löwdin's projections of the states", "program": "our DFT code", "known_error": "In our tests on 61 crystals, our DFT code and VASP agreed within 0.05 eV on a centre and 1 point on a share nine times in ten, but another choice of orbitals often changes a share by 10 to 60% of itself, and typically moves a centre by 0.1 eV, or by 0.3 for an early metal's d and 0.7 for a metal's p."}, "notes": ["Our DFT code projects the states on free atoms' orbitals, made orthogonal by Löwdin's method, and our own script averages over energy, so counts and shares are approximate.", "A shell's centre is the mean energy of the middle 80% of its filled states, over all its element's atoms, and its marks are the means around their 10% and 90% points. Its count includes its share of the bonds, so a formally empty shell has one too.", "Energies are from the valence-band top, and states are counted down to −17 eV. A shell may have gaps between its marks, so its centre is a mean and needn't be a level. Weight in a distant band can pull a mark far out, and the centre too.", "The shares of the highest filled and the lowest empty state are means over any states that are degenerate with them. Those within 0.3 eV can differ, since a flatter band nearby can outweigh that state.", "These states are calculated without spin–orbit coupling, which would split Rb 4p.", "The remaining notes are on the crystal's structure and ground state.", "The gap of a halide in r²SCAN+rVV10 is typically 25 to 35% too narrow, by our tests."], "caution": "Some of these results are doubtful; see the notes after them.", "values": {"filled_shells": {"Rb 4p": {"electrons_per_atom": 6.0, "centre_eV": -8.57, "lower_mark_eV": -8.6, "upper_mark_eV": -8.5}, "Cl 3p": {"electrons_per_atom": 5.5, "centre_eV": -1.32, "lower_mark_eV": -3.0, "upper_mark_eV": -0.3}}, "shares_within_0.3_eV_of_the_valence_band_top_percent": {"Cl 3p": 99, "the rest": 1}, "shares_within_0.3_eV_of_the_conduction_band_bottom_percent": {"Cl 3p": 2, "the rest": 98}, "shares_of_the_highest_filled_state_percent": {"Cl 3p": 100}, "shares_of_the_lowest_empty_state_percent": {"the rest": 100}}, "structure": {"cell": {"a": 6.199, "b": 6.727, "c": 8.69, "beta": 109.93}, "sites": [["Rb", "2e", 0.2134, 0.25, 0.4246], ["Na", "2e", 0.2839, 0.25, 0.9559], ["Be", "2e", 0.6998, 0.25, 0.8144], ["Cl", "2e", 0.8829, 0.25, 0.6594], ["Cl", "2e", 0.9048, 0.25, 0.0492], ["Cl", "4f", 0.5092, 0.508, 0.2285]], "relaxed_in": "r²SCAN+rVV10", "starting_structure": "a calculated one from the Alexandria database"}, "ground_state": {"method": "r²SCAN+rVV10", "program": "our DFT code", "energy_above_hull_meV_per_atom": 5, "magnetic_order": "none"}, "notes_on_the_results": {"notes": ["The highest energy at which Rb 4p holds most of the states is −8.49 eV, and the next band begins 4.65 eV above that.", "The rest of the states lies in shells that aren't named, such as most elements' outer s, or in no orbital, as between the atoms. At the conduction-band bottom it is so large that the named shells are a poor description. Most metals' empty p shells aren't projected on, so their neighbours' counts and shares take in part of that weight."]}, "run_times": {"this_property": ["Our DFT code, r²SCAN+rVV10 single point with density of states (14 atoms, 60 k-points, 630-point k-mesh for the density of states): 31 s on 16 vCPUs (AMD EPYC)."]}}